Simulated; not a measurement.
{"defect": "interstitial H", "place": "1.6 Å into the amorphous La₂O₃ from interface 1, amorphous La₂O₃ under amorphous SiO₂", "stack": "amorphous La₂O₃ on amorphous SiO₂", "series": ["interstitial H in a stack of amorphous La₂O₃ on amorphous SiO₂, by its depth at interface 1, amorphous La₂O₃ under amorphous SiO₂"], "model": "The clean cell has 195 atoms and is 11.0 × 11.0 Å in the plane. It repeats 13 Å of amorphous La₂O₃ and 13 Å of amorphous SiO₂, with no vacuum. The periodic stack has 13 Å of amorphous La₂O₃ and 13 Å of amorphous SiO₂, with two abrupt interfaces and no hydrogen. Both glasses were melted and quenched together, with walls to keep their cations from mixing, on the learned potential NEP89, and then annealed on the learned potential PET-MAD, while a restraint kept the layers from polarising along the normal. This one was chosen from 8 that r²SCAN relaxed, by their energies, gaps, built-in fields and odd coordinations. r²SCAN aged it by keeping whichever of 280 local disturbances lowered it, and relaxed its atoms and its period at a fixed area. It is one model of many possible local structures.", "method": "Plane-wave PAW DFT in our DFT code, with waves that fade out about a cutoff of 510 eV and end at 561, the one k-point (¼, ¼, ¼) and 0.01 eV of Gaussian smearing. The meta-GGA r²SCAN and the screened hybrid HSE06 each relaxed all the atoms, at a fixed lattice. The learned potential PET-MAD, which knows no charge, relaxed 66 starts near this site and proposed 26 forms. Rough neutral single points, and then the relaxed states' orbitals, suggested which charges could be stable with the Fermi level between about -1.6 and 5.4 eV on HSE06's scale below. No charge past ±4 was tried, nor past ±2 in a cell that differs from the clean one only by an O atom or an added H. r²SCAN relaxed the likeliest forms, and some that were built by rule, with the charge +1, 0 or −1. In each charge that it held, it also relaxed any new form among the lowest two that another learned potential found from those forms and 32 or more distortions. That search had two rounds, whose starts and forms are counted together, repeats included. The second had more and other distortions, and handed up to twice as many forms to r²SCAN. HSE06 relaxed the lowest of them and further starts, with the charge +1, 0 or −1. Each charge's lowest state was then solved again, in every functional, with a free spin and a search for lower electronic states. A charge counts only if it stays at the defect. Its periodic images are removed by this study's own solution of Komsa and Pasquarello's model, with a Gaussian charge and a fitted dipole between layers of calculated permittivity, lined up at the far atoms. As a check, HSE06 relaxed each state again in a cell of twice the area, without that search. A layer's band edges are calculated apart, in the same functional on a k-mesh, and lined up by the potential at its inner atoms. They are the bulk material's, and lack a thin layer's confinement, though a monolayer's are those of the lone sheet. A crystal's have r²SCAN's shift from spin–orbit coupling, which nothing else has, and a glass's lie in the tails of its bands. No energy has vibrations or temperature.", "known_errors": "Against 10 measured levels of dangling bonds at Si and SiC under SiO₂, HSE06 was 0.58 eV off on average (28% of the gap). That failed our check, as it did no better between like cases than predicting no change. On Si its +1/0 levels were on average 0.31 eV too low (28%), and its 0/−1 levels 0.13 eV too high (12%). On SiC those of a C adatom over a second-layer C, which may not be the measured centre, were 2.01 eV too high (62%). Against 46 measured levels of main-group defects in bulk crystals, placed in the middle of such stacks' channels, HSE06 gave a value for 43, and was 0.13 eV off on average (7% of the gap). That missed our marks, but beat predicting no change between like cases. Against 24 measured levels of transition metals placed likewise, HSE06 was 0.18 eV off on average (13% of the gap). That passed our check. Against 9 measured levels in insulators, which are less surely assigned, HSE06 gave a value for 7, and was 0.54 eV off on average (8% of the insulator's calculated gap), mostly too low. That missed our marks, but beat predicting no change between like cases. Against 36 measured valence offsets at insulators, HSE06 was 0.73 eV off on average (36% of their size), mostly too low. That missed our marks, but beat predicting no change between like cases. HSE06's isotropic hyperfine couplings were a median of 22% from 9 measured ones. That missed our marks, but beat predicting no change between like cases. A 4×4 k-mesh moved r²SCAN's formation energies of seven defects by up to 0.03 eV (about 1%) in a stack on Si that is 12 Å wide, and a Si vacancy's by 0.18 eV (about 5%) in one of 11 Å. The search for forms had one round unless the method says two, and it can miss a lower one, above all in a glass. After one round, a harder search put some charge over 0.1 eV lower in r²SCAN in 18 of 70 random defects, by 0.55 eV on average (19% of those formation energies) and up to 1.3. After two, a third round did so in 8 of 50 others, by 0.47 eV on average (23% of those formation energies) and up to 1.0. A state with fewer than two unpaired electrons had our DFT code's light search for lower electronic states, and its standard one lowered none of 180 such states. In 139 defects, VASP's r²SCAN levels on the same structures differed by 0.02 eV on average (0.8% of the first layer's HSE06 gap).", "notes": ["In HSE06's charge 0 the H is no atom or hydride, but still a proton on an anion, and each electron beyond charge +1 lies on the stack's own atoms beside it.", "In a cell of twice the area, charge −1 relaxed to other bonds, which is part of its change there.", "In charge +1 it lies 0.6 Å into the amorphous La₂O₃ from interface 1, amorphous La₂O₃ under amorphous SiO₂.", "In charge −1 it lies 0.5 Å into the amorphous La₂O₃ from interface 1, amorphous La₂O₃ under amorphous SiO₂.", "At a level outside the gap of amorphous La₂O₃, one of the two charges would in time give its carrier to those bands. It stays at the defect here, since this thin cell's gap is wider or its own atoms hold it.", "In the cell of twice the area, the stack rearranged far from the defect in charge +1 and 0, so that gives no check."], "conventions": "Edges, levels and orbitals count from each functional's own valence edge of amorphous La₂O₃, where that layer comes nearest to the defect. A formation energy has the Fermi level there, and exchanges atoms with H₂ molecules. Atoms keep their numbers in the clean stack. The near atoms' places count from the defect's centre, with z across the layers. Each is at its periodic image nearest that, so a bond may cross the cell's edge. An IAO charge is an atom's charge in our DFT code's intrinsic atomic orbitals. A distortion includes any shift of whole layers against each other, which so small a cell can exaggerate.", "band_edges_eV": {"HSE06": {"amorphous La₂O₃": {"valence": 0.0, "conduction": 4.72}, "amorphous SiO₂": {"valence": -2.08, "conduction": 5.39}}, "HISS": {"amorphous La₂O₃": {"valence": 0.0, "conduction": 5.35}, "amorphous SiO₂": {"valence": -2.36, "conduction": 6.19}}, "TASK": {"amorphous La₂O₃": {"valence": 0.0, "conduction": 4.85}, "amorphous SiO₂": {"valence": -2.14, "conduction": 6.36}}, "r²SCAN": {"amorphous La₂O₃": {"valence": 0.0, "conduction": 3.73}, "amorphous SiO₂": {"valence": -1.87, "conduction": 4.49}}}, "lowest held charges as the Fermi level rises through the gap of amorphous La₂O₃": {"HSE06": ["+1", "−1"], "HISS": ["+1", "−1"], "TASK": ["+1", "−1"], "r²SCAN": ["+1", "−1"]}, "charge_transition_levels": [{"charges": "+1/0", "eV": {"HSE06": 4.92, "HISS": 5.48, "TASK": 4.56, "r²SCAN": 3.98}, "against amorphous La₂O₃": {"over the conduction edge": ["HSE06", "HISS", "r²SCAN"], "in the gap": ["TASK"]}, "in_HSE06": {"both_charges_can_be_the_lowest": false, "note": "The two charges differ in their bonds, so the distortion and any relaxation energy include that rebonding, which may have a barrier.", "from the edges of amorphous La₂O₃, eV": {"over_valence": 4.92, "under_conduction": -0.2}, "from the edges of amorphous SiO₂, eV": {"over_valence": 7.0, "under_conduction": 0.47}, "at the fixed atoms of charge 0": {"vertical_level_eV": 2.85, "relaxation_energy_eV": 2.07}}}, {"charges": "+1/−1", "eV": {"HSE06": 3.33, "HISS": 3.85, "TASK": 2.81, "r²SCAN": 2.54}, "against amorphous La₂O₃": {"in the gap": ["HSE06", "HISS", "TASK", "r²SCAN"]}, "in_HSE06": {"both_charges_can_be_the_lowest": true, "note": "The two charges differ in their bonds, so the distortion and any relaxation energy include that rebonding, which may have a barrier.", "from the edges of amorphous La₂O₃, eV": {"over_valence": 3.33, "under_conduction": 1.39}, "from the edges of amorphous SiO₂, eV": {"over_valence": 5.41, "under_conduction": 2.06}}}, {"charges": "0/−1", "eV": {"HSE06": 1.74, "HISS": 2.21, "TASK": 1.07, "r²SCAN": 1.1}, "against amorphous La₂O₃": {"in the gap": ["HSE06", "HISS", "TASK", "r²SCAN"]}, "in_HSE06": {"both_charges_can_be_the_lowest": false, "note": "The two charges differ in their bonds, so the distortion and any relaxation energy include that rebonding, which may have a barrier.", "from the edges of amorphous La₂O₃, eV": {"over_valence": 1.74, "under_conduction": 2.98}, "from the edges of amorphous SiO₂, eV": {"over_valence": 3.82, "under_conduction": 3.65}, "at the fixed atoms of charge −1": {"vertical_level_eV": 0.08, "relaxation_energy_eV": 1.66}}}], "U = E(q+1) + E(q−1) − 2E(q), in eV, by q": {"0": {"HSE06": -3.18, "HISS": -3.27, "TASK": -3.49, "r²SCAN": -2.88}}, "charge_states": [{"charge": "+1", "formation_energy_eV": {"HSE06": -3.0, "HISS": -3.56, "r²SCAN": -2.16}, "in_HSE06": {"net_spin_moment_mu_B": 0, "atoms": [{"atom": "H196", "bonds_angstrom": {"O45": 0.977, "La34": 2.632}, "bond_angles_degrees": [81.5], "iao_charge": 0.35}, {"atom": "La31", "bonds_angstrom": {"O142": 2.353, "O85": 2.418, "O126": 2.451, "O70": 2.499, "O158": 2.535}, "iao_charge": 1.21, "iao_charge_in_the_clean_stack": 1.21}, {"atom": "O45", "bonds_angstrom": {"H196": 0.977, "La36": 2.439, "La24": 2.646}, "bond_angles_degrees": [102.7, 106.6, 107.1], "iao_charge": -0.78, "iao_charge_in_the_clean_stack": -0.75}], "new_bonds_angstrom": {"La20–O73": 2.71, "La34–H196": 2.63, "O45–H196": 0.98}, "broken_bonds_angstrom": {"La31–O45": 3.57}, "largest_move_of_a_host_atom_angstrom": {"within 5 Å": 0.71, "beyond": 0.32}, "included_correction_for_periodic_images_eV": -0.02, "near_atoms_angstrom": {"O45": [-0.72, -0.21, 0.36], "H196": [-1.23, 0.29, 1.02], "O126": [1.49, 1.25, -1.42], "La34": [-0.54, 2.31, -0.51], "La36": [0.7, -1.77, 1.58], "O70": [2.41, -1.27, -0.15], "La31": [1.39, -0.99, -2.42], "La1": [2.75, 1.0, 0.42], "O142": [-0.64, -2.16, -2.21], "La24": [-2.57, -1.66, -0.86], "O63": [-2.01, 1.84, 1.67], "O64": [1.38, 2.83, 1.09], "O157": [2.11, -0.15, 2.62], "O181": [-1.6, -2.76, 1.99], "O62": [-3.73, 0.56, -0.84], "O54": [0.57, -3.96, 0.31], "Si102": [-1.52, 2.35, 3.12], "O158": [1.62, 0.43, -4.5], "O85": [2.73, -2.82, -3.25]}}, "higher_forms_without_the_electronic_search": {"HSE06": [{"eV_higher": 0.22, "net_spin_moment_mu_B": 0, "new_bonds_angstrom": {"La17–O89": 2.63, "La19–O168": 2.61, "La20–O73": 2.54, "La25–O64": 2.7, "La31–H196": 2.54, "La34–O62": 2.42, "La34–H196": 2.46, "O45–H196": 1.01}, "broken_bonds_angstrom": {"La20–O126": 3.36, "La24–O62": 3.5, "La34–O64": 3.97}}], "r²SCAN": [{"eV_higher": 0.15, "net_spin_moment_mu_B": 0, "new_bonds_angstrom": {"La17–O89": 2.76, "La25–O64": 2.71, "La31–H196": 2.51, "La34–H196": 2.46, "O45–H196": 1.02}, "broken_bonds_angstrom": {"La24–O62": 3.38, "La34–O64": 3.9}}]}}, {"charge": "0", "formation_energy_eV": {"HSE06": 1.92, "HISS": 1.93, "r²SCAN": 1.83}, "in_HSE06": {"net_spin_moment_mu_B": 1, "atoms": [{"atom": "H196", "bonds_angstrom": {"O45": 1.012, "La36": 2.37, "La34": 2.42}, "bond_angles_degrees": [88.9, 103.5, 153.0], "iao_charge": 0.26}, {"atom": "La19", "bonds_angstrom": {"O184": 2.382, "O74": 2.396, "O153": 2.444, "O48": 2.451, "O168": 2.537, "O131": 2.596}, "iao_charge": 1.17, "iao_charge_in_the_clean_stack": 1.16}, {"atom": "O177", "bonds_angstrom": {"La7": 2.189, "La4": 2.381, "La28": 2.478}, "bond_angles_degrees": [91.5, 112.6, 141.1], "iao_charge": -0.7, "iao_charge_in_the_clean_stack": -0.7}, {"atom": "La24", "bonds_angstrom": {"O48": 2.267, "O131": 2.289, "O45": 2.392, "O142": 2.432, "O187": 2.693, "O181": 2.837}, "iao_charge": 1.17, "iao_charge_in_the_clean_stack": 1.19}, {"atom": "O62", "bonds_angstrom": {"La15": 2.391, "La12": 2.435, "La34": 2.487}, "bond_angles_degrees": [99.6, 106.7, 133.8], "iao_charge": -0.8, "iao_charge_in_the_clean_stack": -0.8}, {"atom": "La34", "bonds_angstrom": {"O190": 2.275, "O89": 2.299, "H196": 2.42, "O62": 2.487, "O63": 2.498, "O126": 2.644}, "iao_charge": 1.05, "iao_charge_in_the_clean_stack": 1.2}, {"atom": "O64", "bonds_angstrom": {"Si107": 1.593, "La1": 2.375, "La25": 2.646}, "bond_angles_degrees": [101.2, 114.0, 136.0], "iao_charge": -0.87, "iao_charge_in_the_clean_stack": -0.87}], "new_bonds_angstrom": {"La8–O81": 3.01, "La17–O89": 2.77, "La19–O168": 2.54, "La25–O64": 2.65, "La34–O62": 2.49, "La34–H196": 2.42, "La36–H196": 2.37, "O45–H196": 1.01}, "broken_bonds_angstrom": {"La19–O177": 3.19, "La24–O62": 3.56, "La34–O64": 3.99}, "largest_move_of_a_host_atom_angstrom": {"within 5 Å": 1.1, "beyond": 0.48}, "hirshfeld_spins": {"La1": 0.22, "La36": 0.2, "La34": 0.16, "H196": 0.12}, "hyperfine_couplings_MHz": [{"atom": "La1", "isotope": "La-139", "isotropic": 326.5, "principal_values": [300.1, 305.2, 374.2]}, {"atom": "La36", "isotope": "La-139", "isotropic": 186.4, "principal_values": [169.2, 175.5, 214.4]}, {"atom": "La34", "isotope": "La-139", "isotropic": 135.8, "principal_values": [120.4, 123.5, 163.6]}, {"atom": "O45", "isotope": "O-17", "isotropic": -74.3, "principal_values": [-106.3, -58.5, -58.0]}], "localised_orbitals": [{"eV": 3.47, "spin": "up", "filling": 1.0, "share_on_the_near_atoms": 0.9, "largest_shares": {"H196": 0.36, "La1": 0.12, "La36": 0.1, "O45": 0.09}}], "included_correction_for_periodic_images_eV": 0.0, "near_atoms_angstrom": {"H196": [0.0, 0.0, 0.0], "O45": [-0.56, -0.7, -0.47], "La36": [0.66, -1.66, 1.56], "O126": [1.27, 1.32, -1.58], "La34": [-1.06, 2.09, -0.6], "O70": [2.39, -1.26, -0.22], "La1": [2.64, 1.04, 0.29], "La31": [1.24, -1.2, -2.35], "O63": [-2.05, 1.79, 1.67], "La24": [-2.38, -2.2, -0.87], "O157": [2.15, -0.14, 2.59], "O181": [-1.66, -2.76, 1.82], "O62": [-3.37, 1.22, -0.92], "O142": [-0.64, -2.66, -2.5], "O54": [0.48, -4.0, 0.25], "Si102": [-1.39, 2.38, 3.0], "O64": [2.31, 3.19, 1.23], "O89": [-0.88, 3.05, -2.68], "O187": [-3.88, -1.5, 1.26], "O190": [-0.77, 4.29, -0.09], "La15": [-4.32, 0.98, 1.26], "Si107": [1.47, 3.8, 2.44], "La7": [4.36, -2.48, 0.82], "O48": [-2.41, -4.45, -0.63], "O131": [-3.64, -2.76, -2.7], "O177": [4.9, -3.13, -1.2], "La12": [-5.32, 2.04, -2.13], "La4": [3.45, -4.83, -2.02], "O168": [-4.06, 3.48, -3.5], "La25": [4.72, 4.25, 0.95], "O153": [-2.05, -5.11, -3.71], "La28": [5.27, -2.24, -3.48], "O74": [5.16, 4.54, -1.24], "La19": [-4.02, -5.3, -2.28], "O184": [5.16, -4.77, -3.72]}}, "higher_forms_without_the_electronic_search": {"r²SCAN": [{"eV_higher": 0.34, "net_spin_moment_mu_B": 1, "new_bonds_angstrom": {"La24–H196": 2.72, "La36–H196": 2.57}}]}}, {"charge": "−1", "formation_energy_eV": {"HSE06": 3.66, "HISS": 4.14, "r²SCAN": 2.93}, "in_HSE06": {"net_spin_moment_mu_B": 0, "atoms": [{"atom": "H196", "bonds_angstrom": {"La34": 2.338, "La1": 2.351, "La36": 2.427}, "bond_angles_degrees": [94.1, 110.8, 118.3], "iao_charge": -0.27}, {"atom": "La10", "bonds_angstrom": {"O87": 2.323, "O56": 2.337, "O86": 2.393, "O75": 2.461, "O178": 2.492, "O81": 2.66}, "iao_charge": 1.09, "iao_charge_in_the_clean_stack": 1.1}, {"atom": "O195", "bonds_angstrom": {"La16": 2.334, "La22": 2.366, "La3": 2.372, "La8": 3.079}, "bond_angles_degrees": [74.7, 81.4, 97.7, 107.9, 154.1, 163.2], "iao_charge": -0.72, "iao_charge_in_the_clean_stack": -0.72}, {"atom": "La16", "bonds_angstrom": {"O76": 2.291, "O195": 2.334, "O55": 2.417, "O137": 2.465, "O47": 2.473}, "iao_charge": 1.09, "iao_charge_in_the_clean_stack": 1.1}, {"atom": "O87", "bonds_angstrom": {"La35": 2.269, "La10": 2.323, "La32": 2.323}, "bond_angles_degrees": [108.1, 117.2, 127.5], "iao_charge": -0.69, "iao_charge_in_the_clean_stack": -0.69}, {"atom": "La34", "bonds_angstrom": {"O89": 2.246, "H196": 2.338, "O63": 2.483, "O190": 2.499, "O45": 2.546, "O62": 2.637, "O126": 2.74}, "iao_charge": 1.11, "iao_charge_in_the_clean_stack": 1.2}, {"atom": "O64", "bonds_angstrom": {"Si107": 1.592, "La1": 2.393, "La25": 2.614}, "bond_angles_degrees": [100.5, 117.1, 133.3], "iao_charge": -0.87, "iao_charge_in_the_clean_stack": -0.87}], "new_bonds_angstrom": {"La1–H196": 2.35, "La7–O166": 2.89, "La19–O168": 2.73, "La25–O64": 2.61, "La34–O62": 2.64, "La34–H196": 2.34, "La36–H196": 2.43}, "broken_bonds_angstrom": {"La10–O195": 3.53, "La16–O87": 3.26, "La34–O64": 4.05}, "largest_move_of_a_host_atom_angstrom": {"within 5 Å": 1.18, "beyond": 0.4}, "localised_orbitals": [{"eV": 0.61, "spin": "both", "filling": 1.0, "share_on_the_near_atoms": 0.84, "largest_shares": {"H196": 0.53, "O45": 0.09}}], "included_correction_for_periodic_images_eV": 0.04, "near_atoms_angstrom": {"O45": [-0.58, -0.73, -0.49], "H196": [0.48, 0.93, 1.13], "La34": [-0.98, 1.79, -0.49], "La36": [0.56, -1.48, 1.44], "O126": [1.53, 1.34, -1.5], "O70": [2.41, -1.23, -0.22], "La31": [1.15, -1.06, -2.24], "La1": [2.71, 1.08, 0.41], "La24": [-2.47, -1.97, -0.87], "O63": [-2.12, 1.84, 1.72], "O89": [-0.82, 1.9, -2.73], "O157": [2.16, -0.17, 2.66], "O62": [-3.45, 0.94, -0.83], "O181": [-1.66, -2.76, 1.86], "O142": [-0.66, -2.62, -2.58], "O54": [0.49, -3.97, 0.2], "Si102": [-1.41, 2.43, 3.02], "O64": [2.35, 3.29, 1.26], "O190": [-0.88, 4.28, -0.39], "Si107": [1.45, 3.87, 2.44], "La3": [-2.35, 1.54, -4.28], "O47": [-1.84, -0.53, -5.27], "O178": [-0.71, 2.87, -5.35], "La35": [0.42, -0.69, -6.34], "La25": [4.74, 4.3, 0.97], "O195": [-3.45, 1.88, -6.36], "La8": [-2.38, 4.65, -5.54], "O55": [-4.71, -2.04, -5.69], "La16": [-3.59, -0.36, -7.01], "O87": [-0.6, 0.54, -7.95], "La10": [-0.39, 2.84, -7.82], "O81": [0.43, 5.32, -7.29], "O76": [-2.65, -1.6, -8.68], "O75": [1.83, 2.81, -8.88], "O56": [-2.35, 4.01, -8.34], "La22": [-4.56, 3.18, -7.99], "La32": [-0.73, -0.76, -9.87], "O137": [-5.13, 0.41, -8.77], "O86": [-0.53, 2.71, -10.2]}}, "change of HSE06's formation energy in a cell of twice the area, eV": 0.04, "higher_forms_without_the_electronic_search": {"HSE06": [{"eV_higher": 0.05, "net_spin_moment_mu_B": 0, "new_bonds_angstrom": {"La36–H196": 2.37, "Si124–H196": 1.54}}], "r²SCAN": [{"eV_higher": 0.71, "net_spin_moment_mu_B": 0, "new_bonds_angstrom": {"La15–H196": 2.67, "La24–H196": 2.66, "La36–H196": 2.61}}]}}], "agreement_of_the_functionals": {"formation_energies_of_one_sign": "3 of 3"}, "run_times": ["r²SCAN relaxation in our DFT code, 27 runs (195 to 196 atoms): 94 to 1,406 s each on 16 vCPUs (AMD EPYC, AMD EPYC 9755, Intel Xeon).", "search of the defect's forms with the learned potential PET-MAD, 2 runs (196 atoms): 189 to 298 s each on 16 vCPUs (AMD EPYC).", "r²SCAN single point with a search for lower states in our DFT code, 4 runs (195 to 196 atoms): 114 to 247 s each on 16 vCPUs (AMD EPYC, Intel Xeon).", "r²SCAN rough single points on the proposed forms in our DFT code, 5 runs (196 atoms): 24 to 316 s each on 16 vCPUs (AMD EPYC, Intel Xeon).", "relaxations with a learned potential, and not DFT, 6 runs (196 atoms): 8 to 22 s each on one shared H100.", "HSE06 relaxation in our DFT code, 6 runs (195 to 196 atoms): 438 to 2,174 s each on 16 vCPUs (AMD EPYC, Intel Xeon).", "HSE06 single point with a search for lower states in our DFT code (195 atoms): 28 s on one H200.", "HSE06 single point with a search for lower states in our DFT code, 5 runs (196 atoms): 632 to 3,307 s each on 32 vCPUs (AMD EPYC, Intel Xeon).", "HISS single point with a search for lower states in our DFT code, 3 runs (196 atoms): 644 to 940 s each on 32 vCPUs (AMD EPYC, Intel Xeon).", "HISS single point with a search for lower states in our DFT code (195 atoms): 43 s on one H200.", "TASK single point with a search for lower states in our DFT code, 4 runs (195 to 196 atoms): 116 to 259 s each on 16 vCPUs (AMD EPYC, Intel Xeon).", "HSE06 relaxation in our DFT code, 4 runs (390 to 391 atoms): 36 to 125 s each on one H100."]}